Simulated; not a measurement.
{"title": "Selective deposition: binding and first reactions of IMe [1,3-dimethylimidazol-2-ylidene] on amorphous SiO₂ with 4.1 OH per nm²", "notation": "A star marks what is bound to the surface. ·H marks a molecule or ligand that has taken up a hydrogen.", "series": [{"series": "Selective deposition: IMe [1,3-dimethylimidazol-2-ylidene] on each surface", "what_changes": "the surface"}, {"series": "Selective deposition: each inhibitor on amorphous SiO₂ with 4.1 OH per nm²", "what_changes": "the inhibitor"}], "method": {"slab": "The slab was cut from a glass that the learned potential PET-MAD-S 1.6 quenched from the melt, and that r²SCAN+rVV10 relaxed to zero stress. Its lower part is held, and the cut bonds there are capped with H or OH. That potential chose which silanols to condense, and annealed the top, and r²SCAN+rVV10 then chose among several forms. For this record DFT relaxed all but the 34 held atoms of the slab's 101 (Si₂₉H₁₂O₆₀), in a periodic cell of 12.05 by 12.04 Å at 91° (1.45 nm²) that is 32.5 Å high.", "dft": "Plane-wave PAW DFT, with a cutoff of 540 eV (around which the plane waves fade out), the Γ point alone, Gaussian smearing of 0.01 eV and a dipole correction. Each gas is one molecule in a box, at the same cutoff. Structures were converged on r²SCAN+rVV10's own forces, to 0.03 eV/Å unless a doubt says otherwise, by our optimiser, in which a learned potential only chooses the next point. Each energy is then a single point with a search for lower electronic states, magnetic ones included. The values in HSE06-D3(BJ), optB88-vdW, rev-vdW-DF2 and ωB97M-V are such single points on r²SCAN+rVV10's structures, and not those methods' own minima or saddles.", "search_for_poses": "Poses of the whole molecule were proposed by the learned potential PET-MAD-S 1.6.0 and another learned potential, from 240 starts and by brief heating. DFT relaxed 9 of the lowest. The bound state is the lowest that stayed whole, of those and of the reactions' own starts, and a lower one may exist.", "search_for_reactions": "The sorts of reaction were chosen by rule, from the molecule's groups and the face's sites. Each was searched with the potential PET-MAD (PET-MAD-S 1.6, learned from r²SCAN without spin), with D3(BJ) added, from many docked starts at a few sites of each kind and from the lowest poses, by climbing from half-made bonds and by driving them. A second search with a learned potential proposed further paths. DFT followed the likeliest paths of the likeliest sorts, going by their tops and by how firmly their products are held. A product is its own path's, and a lower one may lie at another site. No barrier was searched for between the gas, the bound state and a path's own start. A lower path, or another reaction altogether, may exist.", "states": "All of these are r²SCAN+rVV10's, unless a key names another method. An atom's number is its place in the cell, and a bonded neighbour is any atom within about 1.3 times the sum of the covalent radii, which at a saddle can be a mere contact. Energies count from the surface before the step, with any arriving gas far away. A slab's gap and edges are those of the whole thin slab at its k-points, surface states and underside included, so they aren't the material's own. The dipole is the whole cell's, and is positive where its positive end is on top. Positions are those of the molecule and the atoms that hold it, with the vacuum along +z."}, "known_errors": ["This method's transition states missed our check against measurements: r²SCAN+rVV10 put 18 of 19, mostly of small molecules on silicon and metals, lower against the gas than experiments do, and was off by 0.38 eV on average (76% of their mean size, or 3.7 decades in a rate at 250 °C), and rev-vdW-DF2 by 0.30 eV (59%). A second check judged r²SCAN+rVV10's mean errors by pass marks that we fixed beforehand. Its measurements are mostly of small molecules, and its desorptions mostly of weakly bound ones, near 200 K. The 55 free-energy barriers to desorption from metals were 22% off, mostly too high, which passes, but is no better than guessing one value for all (rev-vdW-DF2 was 30% off, mostly too low, and misses). Without Au and Ag r²SCAN+rVV10's error is 32%, which would miss. The 31 on bare oxides and graphite were 18% off, which passes (rev-vdW-DF2 was 29% off, and misses). The 20 prefactors of desorption were 1.5 decades off, mostly too high, which only just passes, but is no better than guessing one value for all. The 16 free-energy barriers to a first reaction on metals were 26% off, mostly too low, which misses (rev-vdW-DF2 was 26% off, mostly too low, and misses). The 14 free-energy barriers to a layer's decomposition on metals were 51% off, mostly too high, which misses, and is no better than guessing one value for all (rev-vdW-DF2 was 50% off, and misses). The worst was four times too high, in a perfect layer that left its fragments no free site, and 3 more layers gave no value. The 10 chances that a precursor reacts at a collision were 4.2 decades off, too high in 8, which misses, and is no better than guessing one value for all (rev-vdW-DF2 was 4.0 decades off, too high in 8, and misses). About half of those references are our estimates from the dose that saturates a face, whereas the calculation is for its best site. The 12 chances that H₂ or CH₄ reacts at a collision with a metal were 1.6 decades off, too high in 12, which passes (rev-vdW-DF2 was 1.0 decades off, too high in 10, and passes). The 43 full layers' densities were 27% off, which misses. On metals the outcome was right for 42 of 43 molecules that react on heating, and 18 of 27 that leave whole, which misses. Another 5 of its slowest cases hadn't ended. No rate was checked for a precursor of Mo, Ru or Hf, on a native oxide, or for any precursor on a layer.", "In r²SCAN+rVV10, 39 bound states moved by 0.02 eV on average (1% of the binding), and by 0.2 eV at most. The tops of 34 fastest reactions moved by 0.11 eV (11% of the barrier): four were lower by 0.1 to 0.5 eV, and three were higher, the worst by 0.8 and 1.2 eV. Once a slower reaction's top fell by 0.5 eV, which made it the fastest. Both searches share their potentials and their rules for sites, so they can miss the same path.", "Outside the rates, energies are electronic ones, extrapolated to no smearing, with no zero-point, thermal or entropy terms and no spin–orbit coupling. They hold for this slab and coverage, and the slab's size wasn't varied for this case.", "The face is one ideal slab, without steps, defects or impurities other than any that its description names, and it carries one such molecule in each cell.", "These are calculated steps on ideal slabs, and no forecast of whether or where a film grows, even where the methods agree. A rule that we built on such steps called 22 of 50 published cases of selective deposition rightly (44%), where always saying “no selectivity” gets 25.", "The SiO₂ slab isn't in its lowest form. The values here count from the slab as it was prepared, unless they say otherwise."], "doubts": ["This is one patch of 1.5 nm² of one glass, whose sites differ from each other and from other patches'. It has strained small rings, and hollows about 5 Å deep."], "binding": {"relaxed_poses_above_the_lowest_in_r²SCAN+rVV10_eV": "0.00 (it reacted), 0.04 (it reacted), 0.04 (it reacted), 0.04 (it reacted), 0.04 (it reacted), 0.04 (it reacted), 0.17 (it reacted), 0.17 (it reacted), 0.18 (it reacted). These are the relaxations' own energies, before any search for a lower magnetic state."}, "reactions": [{"sort": "protonation of its carbene by the face's O–H", "equation": "O–H* + IMe → O* and (IMe·H)*", "reacting_bonds": {"where_the_path's_search_began": "at an OH bonded to one Si, with that group's own hydrogen", "bonds_to_form": ["H99–C108"], "bonds_to_break": ["O98–H99"]}, "outcome": "No barrier was found along this path. DFT followed it downhill to the reacted state. It starts 0.63 eV below the reactants apart, with the gas's nearest atom 2.4 Å from one of the surface's.", "clusters": "A value “on a cluster” is the slab's in ωB97M-V, plus the named method's less ωB97M-V's on C5H12N2OSi, which is cut from each structure around the reacting atoms, with H on its 3 cut bonds. A gas is its own cluster. Those runs are the DFT code's, all-electron and scalar-relativistic, with the functionals in x2c-TZVPPall with added diffuse functions, and with no counterpoise correction. CCSD(T) is on restricted Hartree–Fock orbitals, with a frozen core and frozen natural orbitals, in x2c-TZVPPall, and MP2 adds the step to x2c-QZVPPall with diffuse functions, without extrapolating. Whatever the cluster leaves out, such as most of a molecule's binding by dispersion, stays the hybrid's. As a test of the cut, the change from r²SCAN+rVV10 to ωB97M-V in the reaction energy differs by 0.01 eV between cluster and slab, or 0% of that value.", "reference": "Its energies count from another form of the surface, 0.02 eV below the prepared one in r²SCAN+rVV10.", "values": [{"quantity": "reaction energy with all the products on the surface, from the reactants apart", "eV": {"r²SCAN+rVV10": -2.14, "CCSD(T) on a cluster": -2.01, "HSE06-D3(BJ)": -2.19, "optB88-vdW": -2.38, "rev-vdW-DF2": -2.17, "ωB97M-V": -2.01}, "agreement": "The slab's 5 methods with dispersion agree on the sign, and span 0.37 eV, or 17% of r²SCAN+rVV10's value."}], "states": [{"state": "the path's start", "is": "no minimum, but the point from which DFT's free relaxation began, as the potential's search placed it", "energy_eV": -0.63, "lengths_Å": {"H99–C108": 2.39, "O98–H99": 0.98}}, {"state": "the path's end", "is": "a minimum", "energy_eV": -2.14, "lengths_Å": {"H99–C108": 1.1, "O98–H99": 1.93}, "bonded_neighbours_Å": {"O98": "Si74 1.57", "H99": "C108 1.10", "C108": "H99 1.10, N103 1.33, N106 1.34"}, "bader_charges_e": {"O98": -1.56, "H99": 0.26, "C108": 1.04, "sum over the atoms from the gas": 0.66}, "gap_eV": {"r²SCAN+rVV10": 5.01, "HSE06-D3(BJ)": 6.27}, "dipole_e_Å": 0.09}], "positions_Å": {"the path's end": "Si74 7.37 1.97 14.89; O98 7.31 3.00 16.07; H99 5.49 3.60 16.33; C102 5.27 6.14 17.53; N103 4.27 5.29 16.90; C104 2.92 5.57 16.78; C105 2.34 4.49 16.18; N106 3.35 3.58 15.95; C107 3.19 2.30 15.27; C108 4.51 4.08 16.39; H109 5.07 6.21 18.60; H110 6.25 5.70 17.36; H111 5.25 7.12 17.07; H112 2.50 6.49 17.13; H113 1.31 4.31 15.92; H114 4.03 1.66 15.52; H115 2.26 1.84 15.59; H116 3.17 2.46 14.19"}}], "rates": {"about": "Rates are by transition-state theory, from each named method's energies on r²SCAN+rVV10's structures, with a value for each temperature. The spread is the range of the methods' logarithms. rev-vdW-DF2 and optB88-vdW are close kin, so their agreement shows little. Gases are ideal, with their translation, rigid rotation, symmetry number and spin. Calculated vibrations are r²SCAN+rVV10's harmonic ones, of the whole molecule and of the surface's light atoms that it engages. A small imaginary one counts as real, and any under 50 cm⁻¹ is raised to that. Every site is taken to cover 0.2 nm², to match the calculated one, to ignore its neighbours and to trap each molecule that strikes it while it's empty. Desorption follows from that by detailed balance. “At once” marks a constant over kT/h, about 10¹³ s⁻¹, where this theory fails and no spread is given. A reaction's rate is how fast an unreacted site is converted for good, if that were its only reaction. A product can fall back until its by-product leaves, or until a further step uses it up, which is assumed to take a second. Only the time that a site spends unreacted is counted, so a rate can exceed that step's. The rate includes the wait for a molecule, so it can't exceed the collisions, and methods that all reach that limit may still differ on the barrier. Tunnelling, other conformers and a weakly bound molecule's free gliding are left out, so the spread isn't the whole error. These are single steps on an ideal face, and not rates of growth.", "celsius": [150, 250, 350, 450], "gas_pressure_Pa": 10, "log10_collisions_with_a_site_per_second": [4.4, 4.4, 4.3, 4.3], "reactions": [{"equation": "O–H* + IMe → O* and (IMe·H)*", "note": "No barrier was found on the path to its product. By r²SCAN+rVV10 at 350 °C its product mostly falls back, so its rate rests on the assumed further step, and would be higher if that is quicker.", "vibrations": "calculated", "log10_rate_of_first_reaching_its_product_per_site_per_second": {"r²SCAN+rVV10": [4.4, 4.4, 4.3, 4.3], "rev-vdW-DF2": [4.4, 4.4, 4.3, 4.3], "optB88-vdW": [4.4, 4.4, 4.3, 4.3], "HSE06-D3(BJ)": [4.4, 4.4, 4.3, 4.3], "ωB97M-V": [4.4, 4.4, 4.3, 4.3], "spread": [0.0, 0.0, 0.0, 0.0]}, "log10_rate_per_site_per_second": {"r²SCAN+rVV10": [4.4, 4.4, 2.9, 0.7], "rev-vdW-DF2": [4.4, 4.4, 3.2, 0.9], "optB88-vdW": [4.4, 4.4, 4.2, 2.4], "HSE06-D3(BJ)": [4.4, 4.4, 3.3, 1.0], "ωB97M-V": [4.4, 4.2, 1.8, -0.2], "spread": [0.0, 0.2, 2.4, 2.6]}}]}, "notes_on_the_results": {"doubts": ["No bound state of the whole molecule was found, as the poses that DFT relaxed reacted."]}, "run_times": ["placing of the adsorbate's starts, by geometry alone: 4 s on 4 vCPUs (AMD EPYC).", "relaxations with a learned potential, and not DFT, 2 runs (116 atoms): 2 to 69 s each on one shared H100.", "anneals by molecular dynamics, and relaxations with a learned potential, and not DFT, 2 runs (116 atoms): 49 to 52 s each on one shared H100.", "search for poses with the learned potential PET-MAD-S 1.6.0 and D3 (116 atoms): 1,870 s on 16 vCPUs (AMD EPYC).", "r²SCAN+rVV10 relaxation, with the learned potential PET-MAD choosing the steps, 12 runs (101 to 116 atoms): 36 to 255 s each on 16 vCPUs (AMD EPYC).", "r²SCAN+rVV10 single point, with a search for lower electronic states, 5 runs (101 to 116 atoms): 47 to 91 s each on 16 vCPUs (AMD EPYC).", "r²SCAN+rVV10 relaxation of a molecule in the DFT code, with the learned potential PET-MAD choosing the steps (15 atoms): 32 s on 8 vCPUs (AMD EPYC).", "r²SCAN+rVV10 single point of a molecule in the DFT code, with a search for lower electronic states (15 atoms): 37 s on 8 vCPUs (AMD EPYC).", "search for the step's paths with the learned potential PET-MAD and D3(BJ) (116 atoms): 3,623 s on 16 vCPUs (AMD EPYC).", "first guesses at the step's saddles with the learned potential PET-MAD and D3(BJ) (116 atoms): 344 s on 16 vCPUs (AMD EPYC).", "searches for saddles and their ends with a learned potential, and not DFT, 3 runs (116 atoms): 33 to 99 s each on one shared H100.", "turning groups about their bonds, with no energies: 2 s on 4 vCPUs (AMD EPYC).", "checks of the proposed structures with the learned potential PET-MAD and D3(BJ) (116 atoms): 249 s on 8 vCPUs (AMD EPYC).", "r²SCAN+rVV10 search for saddles and their ends in the DFT code, with the learned potential PET-MAD choosing the steps (116 atoms): 402 s on 16 vCPUs (Intel Xeon).", "rev-vdW-DF2 single point of a molecule in the DFT code, with a search for lower electronic states (15 atoms): 41 s on 8 vCPUs (AMD EPYC).", "optB88-vdW single point of a molecule in the DFT code, with a search for lower electronic states (15 atoms): 36 s on 8 vCPUs (AMD EPYC).", "HSE06-D3(BJ) single point of a molecule in the DFT code, with a search for lower electronic states (15 atoms): 58 s on 8 vCPUs (AMD EPYC).", "ωB97M-V single point of a molecule in the DFT code, with a search for lower electronic states (15 atoms): 120 s on 8 vCPUs (AMD EPYC).", "rev-vdW-DF2 single point, with a search for lower electronic states, 2 runs (101 to 116 atoms): 59 to 68 s each on 16 vCPUs (AMD EPYC, Intel Xeon).", "optB88-vdW single point, with a search for lower electronic states, 2 runs (101 to 116 atoms): 43 to 44 s each on 16 vCPUs (AMD EPYC).", "HSE06-D3(BJ) single point, with a search for lower electronic states, 2 runs (101 to 116 atoms): 20 to 22 s each on one H200.", "ωB97M-V single point, with a search for lower electronic states, 2 runs (101 to 116 atoms): 29 to 31 s each on one H200.", "r²SCAN+rVV10 force constants by finite differences in the DFT code, 3 runs (101 to 116 atoms): 433 to 682 s each on 16 vCPUs (AMD EPYC, Intel Xeon).", "r²SCAN+rVV10 force constants by finite differences in the DFT code (15 atoms): 515 s on 8 vCPUs (Intel Xeon).", "single points of a molecule or a capped cluster in HSE06-D3(BJ), ωB97M-V, r²SCAN+rVV10, in a triple-zeta basis, in the DFT code, 3 runs (6 to 21 atoms): 6 to 22 s each on 8 vCPUs (AMD EPYC).", "CCSD(T) of a molecule or a capped cluster in a triple-zeta basis, with MP2 in a quadruple-zeta one, in the DFT code (6 atoms): 8 s on 8 vCPUs (Intel Xeon).", "CCSD(T) of a molecule or a capped cluster in a triple-zeta basis, with MP2 in a quadruple-zeta one, in the DFT code, 2 runs (15 to 21 atoms): 55 to 122 s each on 16 vCPUs (AMD EPYC)."]}